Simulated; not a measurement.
{"film": "amorphous In–Ga–Zn oxide (In:Ga:Zn = 2:2:1)", "atoms_in_a_cell": {"In": 28, "Ga": 28, "Zn": 14, "O": 98}, "method": "Plane-wave PAW calculations in our DFT code, on periodic amorphous cells of about 72 metal atoms, which a learned potential quenched and r²SCAN relaxed. The other methods are single points there, and the nuclei are at rest. DD-PBE0 has 1/ε∞ of exact exchange, and HISS is a double range-separated hybrid. DD-RSH-CAM has Thomas and Fermi's range here, counting the d shells, which isn't fitted to ε(q) as the published method's is. In the gaps that share is 0.278 and that range 1.28 Å⁻¹, while for ε∞ DD-PBE0's share is 1.11 over r²SCAN's ε∞ of the cell. The structures are from the one k-point (¼, ¼, ¼), and the levels and masses from a 2×2×2 mesh that includes Γ. Permittivities are by perturbation theory, with the field on a shifted 2×2×2 mesh. The middle of the smooth cutoff is at 540 eV, or 510 in the hybrids and 570 in TASK, and the ageing's trials were at 330.", "film's_making": "The film is modelled by 8 cubic, periodic and stoichiometric cells of 168 atoms, with no surface and no hydrogen of their own. A learned potential cooled each from a melt, at 10 K/ps from 1,900 to 700 K, at no pressure. r²SCAN relaxed the cells to zero pressure, though a cube keeps a shear stress of about 1 GPa, and aged them: it put a vacancy (neutral, and +2) or a proton at each O, or a hydride beside each metal atom, relaxed, undid that and relaxed again, and kept any form that was over 0.04 eV lower with no O–O or metal–metal bond. A wider search can still find lower ones. A sputtered or ALD film isn't made so, and its structure may differ.", "definitions": "The gap is from the highest filled level to the lowest empty one. The former is a localised tail state, so it isn't a Tauc gap. An edge's zero is the electrostatic potential within 0.5 Å of the O nuclei, less the free atom's, as a mean. It depends on the PAW datasets, so only changes between films in one method mean anything. Those aren't band offsets, since the zero moves with O's neighbours, as a core level does. The mass is the mean of three at the conduction band's minimum, with no carriers. The ions' part is harmonic and at fixed strain, and one soft mode can raise it greatly, so a film's is its cells' median. A metal atom is bonded to each O within 2.65 Å for In, 2.4 for Ga and 2.5 for Zn. The number of atoms that a state is spread over is the inverse of the sum of their shares' squares. Bragg strength is the mean of the three largest |⟨exp(ik·r)⟩|², and crystal-like atoms are counted by Steinhardt's q₆, each for the more ordered of the cations and the anions. A cell that passed 0.35 or 25% was dropped.", "known_errors": "In one cell of InGaZnO₄, Γ alone gave gaps within 0.05 eV (1.1%) of this mesh's in r²SCAN, TASK, HSE06, PBE0, DD-RSH-CAM and G₀W₀, and finer meshes raised r²SCAN's ε∞ by 0.4%. G₀W₀'s gap there, at Γ, was 21% wider from HSE06 than from r²SCAN. Before any ageing, eight cells of InGaZnO₄ that were three times as large had mean gaps at Γ 11 ± 4% narrower in r²SCAN and 7 ± 2% in HSE06 than eight of this size (with standard errors). So the gap isn't converged in size, probably since a larger cell holds a deeper tail state. In r²SCAN those cells were 1.3 ± 0.8% denser, and their mean bonds 0.1 to 0.2% longer. For ten cells drawn at random across the films, r²SCAN in VASP (at 600 eV, with its own PAW datasets) gave gaps at Γ 1.2 to 2.7% narrower than our DFT code's, and pressures of 0.8 to 1.1 GPa, which our DFT code's stiffnesses turn into 0.8 to 1.2% more volume. With harder datasets, at 750 eV and Γ alone, one of them had −0.6 GPa.", "lab_check": "Against measured films, r²SCAN's densities of InGaZnO₄, In₂O₃ and Ga₂O₃ were 2.3% off and the peaks of six bond lengths 0.9% (root mean squares), within our bars of 5 and 2%. Ten measured gaps, of eight compositions from In:Ga:Zn 1:0:1 to Ga₂O₃, were compared with the nearest of ours. On average HSE06's were 21% too narrow, which misses our bar of 15%, r²SCAN's 56%, TASK's 25% and those of G₀W₀ on r²SCAN 6%, while HISS's were 8% too wide, DD-PBE0's 9% and DD-RSH-CAM's 34%. A measured gap is an extrapolated onset, which leaves out the tail states that set these. HSE06's changes with composition were off by 18% of the measured changes (0.14 eV), within our bar of 50%. With no bar set, for InGaZnO₄ and Ga₂O₃ the root of DD-PBE0's ε∞ was 3 to 5% under the refractive index at 620 to 980 nm, and that ε∞ with the ions' part was 1 and 10% over the static permittivity. The masses and edges weren't checked.", "cell": 3, "structure_in_r²SCAN": {"cube's_side_Å": 12.8371, "positions_Å": ["In 10.238 7.772 10.167", "In 12.244 10.200 10.738", "In 0.913 1.105 11.385", "In 9.280 2.997 2.205", "In 8.276 10.632 1.139", "In 5.564 8.149 1.658", "In 12.309 7.620 3.918", "In 3.913 12.297 5.919", "In 2.707 2.917 5.928", "In 4.751 10.495 8.578", "In 10.785 4.798 8.179", "In 2.923 4.473 11.359", "In 5.696 3.541 0.677", "In 8.848 1.701 8.829", "In 3.590 1.194 9.322", "In 4.395 0.625 12.504", "In 12.420 7.632 7.502", "In 6.430 2.727 10.630", "In 7.464 7.728 11.935", "In 7.403 4.534 7.562", "In 1.000 6.399 1.068", "In 7.717 11.801 7.021", "In 10.870 0.441 3.344", "In 5.991 10.200 4.298", "In 9.007 8.336 3.309", "In 0.374 0.057 5.383", "In 4.364 1.378 3.174", "In 2.694 8.134 3.238", "Ga 9.325 11.369 10.653", "Ga 0.505 6.301 10.238", "Ga 10.566 0.195 6.786", "Ga 1.421 0.343 1.870", "Ga 7.824 0.631 0.380", "Ga 11.172 8.756 0.655", "Ga 1.322 9.935 0.794", "Ga 4.214 4.108 8.300", "Ga 11.907 0.155 9.293", "Ga 1.142 3.510 8.709", "Ga 4.390 8.557 6.192", "Ga 12.171 2.985 5.978", "Ga 7.726 5.640 1.836", "Ga 7.443 0.197 3.635", "Ga 4.151 5.022 3.458", "Ga 5.266 10.075 12.084", "Ga 9.767 5.234 5.091", "Ga 11.574 11.908 0.560", "Ga 2.475 8.494 8.669", "Ga 6.082 1.840 6.993", "Ga 3.952 11.228 2.077", "Ga 10.516 10.079 5.331", "Ga 6.876 3.496 4.123", "Ga 9.085 7.503 6.735", "Ga 7.566 9.051 9.193", "Ga 12.773 3.342 2.792", "Ga 2.545 3.218 1.077", "Ga 1.331 9.616 5.692", "Zn 9.135 2.341 5.454", "Zn 2.349 11.194 10.759", "Zn 12.386 3.762 12.453", "Zn 6.588 6.528 4.813", "Zn 11.363 10.490 7.857", "Zn 6.771 12.389 10.458", "Zn 10.909 5.748 1.913", "Zn 9.005 4.725 11.922", "Zn 2.978 7.641 11.863", "Zn 1.233 5.503 4.901", "Zn 10.153 2.010 11.670", "Zn 12.384 10.676 3.208", "Zn 1.455 11.557 7.972", "Zn 5.069 6.833 9.392", "O 11.736 1.104 10.905", "O 3.272 0.735 1.531", "O 12.520 3.824 7.665", "O 10.882 9.206 3.651", "O 5.856 0.068 6.856", "O 4.185 3.458 2.354", "O 12.389 12.272 7.368", "O 10.377 3.809 6.140", "O 8.755 7.815 8.475", "O 11.244 2.373 2.575", "O 8.774 9.553 10.522", "O 6.774 10.151 7.990", "O 8.732 0.916 6.776", "O 4.215 8.175 7.989", "O 2.005 8.317 1.239", "O 2.813 0.177 11.201", "O 8.161 5.953 6.081", "O 4.202 3.341 9.972", "O 11.278 1.326 5.430", "O 10.270 11.981 1.816", "O 3.393 12.227 8.146", "O 1.233 6.537 3.191", "O 10.644 6.490 6.824", "O 5.560 5.336 8.132", "O 12.028 9.424 6.268", "O 3.396 1.228 4.963", "O 6.827 2.562 8.552", "O 9.422 8.862 1.189", "O 0.372 6.972 5.726", "O 2.889 4.568 4.709", "O 8.379 1.833 10.827", "O 4.724 12.043 3.587", "O 4.287 6.730 2.796", "O 11.927 7.368 1.615", "O 7.090 3.064 6.007", "O 8.077 11.989 12.081", "O 7.424 12.399 1.897", "O 0.837 9.370 3.899", "O 1.086 4.543 10.241", "O 0.920 1.923 6.170", "O 9.016 6.576 11.361", "O 12.497 4.641 1.441", "O 9.011 4.015 8.744", "O 6.215 1.520 0.259", "O 9.806 11.255 6.750", "O 9.325 4.964 1.189", "O 11.678 8.948 9.030", "O 3.175 9.718 9.848", "O 8.755 3.938 4.080", "O 11.473 8.475 11.728", "O 0.623 11.897 9.812", "O 6.827 9.450 0.085", "O 2.565 5.031 0.595", "O 10.834 1.309 8.297", "O 1.570 1.843 9.356", "O 1.153 6.900 11.822", "O 7.795 6.681 3.301", "O 2.817 8.438 5.315", "O 0.257 12.789 3.249", "O 9.041 8.820 5.481", "O 4.394 9.525 2.795", "O 0.267 0.108 0.403", "O 7.437 11.642 4.841", "O 5.883 8.214 5.237", "O 6.312 1.717 3.756", "O 3.915 2.866 12.589", "O 7.238 9.442 2.770", "O 9.232 1.740 0.590", "O 4.403 8.573 12.663", "O 1.207 10.110 11.838", "O 10.714 3.859 11.670", "O 12.784 3.997 4.514", "O 1.505 9.602 7.562", "O 5.366 0.905 10.509", "O 11.627 6.237 9.489", "O 7.070 3.913 2.172", "O 2.494 4.246 7.641", "O 10.744 11.160 11.983", "O 6.655 6.614 0.713", "O 1.246 2.884 12.417", "O 4.339 2.427 7.371", "O 12.329 10.207 1.240", "O 5.552 10.897 10.494", "O 2.119 11.255 1.813", "O 10.553 6.303 3.821", "O 1.867 11.496 5.763", "O 5.698 4.854 4.472", "O 6.384 8.002 10.154", "O 4.709 11.465 0.381", "O 8.955 1.271 3.727", "O 1.436 2.364 2.320", "O 8.250 12.330 9.243", "O 10.823 11.470 9.495", "O 11.359 11.632 4.643", "O 3.695 6.284 10.606", "O 1.263 7.167 8.792", "O 4.726 10.417 6.217", "O 6.952 4.224 11.938"]}, "network_in_r²SCAN": {"percent_of_atoms_by_their_number_of_bonds": {"In": {"4": 4, "5": 21, "6": 75}, "Ga": {"4": 64, "5": 36}, "Zn": {"3": 14, "4": 57, "5": 21, "6": 7}, "O": {"3": 55, "4": 42, "5": 3}}, "bonds'_quartiles_Å": {"In–O": [2.113, 2.172, 2.251], "Ga–O": [1.842, 1.876, 1.921], "Zn–O": [1.93, 1.993, 2.058]}, "percent_of_linked_polyhedra_that_share": {"a corner": 79, "an edge": 21, "a face": 1}, "radius_of_a_cell's_widest_void_to_the_nuclei_Å": 2.5, "Bragg_strength": 0.15, "percent_of_crystal-like_atoms": 0, "mean_Bader_charges_e": {"In": 1.95, "Ga": 1.95, "Zn": 1.32, "O": -1.3}}, "edge_states_in_HSE06": {"highest_filled": {"atoms_that_it_is_spread_over": 15, "percent_on": {"In": 2, "Ga": 2, "Zn": 13, "O": 83}}, "lowest_empty": {"atoms_that_it_is_spread_over": 145, "percent_on": {"In": 26, "Ga": 14, "Zn": 8, "O": 52}}}, "warnings_on_these_values": ["permittivities: soft_polar_mode"], "values": {"gap, in eV": {"r²SCAN": 1.36, "TASK": 2.33, "HSE06": 2.49, "HISS": 3.41, "DD-PBE0": 3.46, "DD-RSH-CAM": 4.29, "G₀W₀ on r²SCAN": 2.98}, "valence edge against a reference at the O atoms, in eV": {"r²SCAN": -10.12, "TASK": -10.62, "HSE06": -10.96, "HISS": -11.97, "DD-PBE0": -11.58, "DD-RSH-CAM": -12.42}, "conduction edge against a reference at the O atoms, in eV": {"r²SCAN": -8.76, "TASK": -8.29, "HSE06": -8.47, "HISS": -8.55, "DD-PBE0": -8.12, "DD-RSH-CAM": -8.13}, "electron's effective mass, in m₀": {"r²SCAN": 0.233, "TASK": 0.288, "HSE06": 0.257}, "optical permittivity ε∞": {"r²SCAN": 4.05, "DD-PBE0": 3.67}, "ions' part of the static permittivity": {"r²SCAN": 10.3}, "density, in g/cm³": {"r²SCAN": 6.01}, "mean In–O bond, in Å": {"r²SCAN": 2.196}, "mean Ga–O bond, in Å": {"r²SCAN": 1.893}, "mean Zn–O bond, in Å": {"r²SCAN": 2.012}, "mean number of bonds of In": {"r²SCAN": 5.71}, "mean number of bonds of Ga": {"r²SCAN": 4.36}, "mean number of bonds of Zn": {"r²SCAN": 4.21}, "mean number of bonds of O": {"r²SCAN": 3.48}}, "run_times": ["single points in r²SCAN, TASK, HSE06, HISS, DD-PBE0, DD-RSH-CAM, with the search for lower states, in our DFT code (168 atoms): 209 s on one H200.", "G₀W₀ on r²SCAN, in our DFT code (168 atoms): 37 s on one H200.", "effective masses by perturbation theory, in r²SCAN, TASK and HSE06, in our DFT code (168 atoms): 23 s on one H200.", "permittivities by perturbation theory, in r²SCAN and then DD-PBE0, in our DFT code (168 atoms): 163 s on one H200."]}